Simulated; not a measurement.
{"formula": "Rb4AuHBr2", "space_group": "P2/m", "property": "band gap", "method": {"name": "HSE06, without phonons or spin–orbit coupling, but for the values that name the coupling", "program": "dft", "known_error": "In our tests on 150 semiconductors to which it gave 1 to 4 eV, HSE06 missed the measured gap by 0.3 eV on average, and was up to about 1 eV too narrow in ionic ones."}, "notes": ["The change that spin–orbit coupling makes to the gap is from HSE06 made self-consistent with it.", "In our tests on 16 gaps under 4 eV, HSE06 with the coupling was 0.2 eV narrower than measured on average, and it can be 1 eV narrower in an ionic crystal.", "Coordinates of k are in the reciprocal axes of the conventional cell."], "structure": {"cell": {"a": 8.204, "b": 4.713, "c": 8.219, "beta": 109.2}, "sites": [["Rb", "2m", 0.2331, 0, 0.7323], ["Rb", "2n", 0.2407, 0.5, 0.2613], ["Au", "1a", 0, 0, 0], ["H", "1f", 0, 0.5, 0.5], ["Br", "1e", 0.5, 0.5, 0], ["Br", "1g", 0.5, 0, 0.5]], "relaxed_in": "r²SCAN+rVV10", "starting_structure": "a calculated one from the Alexandria database"}, "values": {"band_gap_eV": 3.46, "gap_type": "direct", "valence_top_at": "zone-boundary point k = (0, 0.5, 0.5)", "conduction_bottom_at": "zone-boundary point k = (0, 0.5, 0.5)", "least_direct_gap_eV": 3.46, "band_gap_with_spin_orbit_eV": 3.36, "least_direct_gap_with_spin_orbit_eV": 3.36}, "ground_state": {"method": "r²SCAN+rVV10", "program": "dft", "energy_above_hull_meV_per_atom": 58, "band_gap_eV": 2.84, "band_gap_with_spin_orbit_eV": 2.73, "magnetic_order": "none"}, "notes_on_the_results": {"notes": ["The conduction bands are as low at the zone-boundary point k = (0.5, 0, 0), to within 0.01 eV."]}, "run_times": {"this_property": ["HSE06 single point with band energies (8 atoms, 45 k-points, bands at 8 k-points): 15 s on 16 vCPUs (Intel Xeon).", "HSE06 single point (8 atoms, 12 k-points): 8 s on 16 vCPUs (Intel Xeon).", "HSE06+SOC single point (8 atoms, 12 k-points): 33 s on 16 vCPUs (Intel Xeon).", "Together these used 15 vCPU-minutes."]}}